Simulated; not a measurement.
{"formula": "Cs2TeBr4Cl2", "space_group": "I4/mmm", "property": "Bader charges", "method": {"name": "r²SCAN+rVV10, with Bader's analysis of the density", "program": "our DFT code", "known_error": "In our tests on over 100 crystals, our DFT code's and VASP's mean charges of an element differed by 0.01 e in the median, and by about 0.3 e at most, in perchlorates, where our DFT code's match a calculation with all the electrons."}, "notes": ["A Bader charge is not an oxidation state: in a salt it's usually smaller, and in an alloy it also counts how the atoms share the space.", "Our own script averages the atoms' charges, and gives any maximum of the density on a bond between two like atoms of a non-metal or metalloid to those atoms.", "The values leave out spin–orbit coupling.", "The remaining notes are on the crystal's structure and ground state.", "The gap of a halide in r²SCAN+rVV10 is typically 25 to 35% too narrow, by our tests."], "structure": {"cell": {"a": 7.583, "c": 10.707}, "sites": [["Cs", "4d", 0, 0.5, 0.25], ["Te", "2a", 0, 0, 0], ["Br", "8h", 0.2531, 0.2531, 0], ["Cl", "4e", 0, 0, 0.2387]], "relaxed_in": "r²SCAN+rVV10", "starting_structure": "a calculated one from the Open Quantum Materials Database"}, "values": {"mean_charges_e": {"Cs": 0.87, "Te": 1.55, "Br": -0.52, "Cl": -0.61}, "mean_basin_volumes_Å3": {"Cs": 37.6, "Te": 18.5, "Br": 37.2, "Cl": 32.7}}, "ground_state": {"method": "r²SCAN+rVV10", "program": "our DFT code", "energy_above_hull_meV_per_atom": 4, "magnetic_order": "none"}, "notes_on_the_results": {"notes": ["The remaining notes are on the crystal's structure and ground state.", "The crystal's relaxation began in space group I4/m with 9 atoms in the primitive cell, and ended within 0.03 Å of the higher symmetry of space group I4/mmm."]}, "run_times": {"this_property": ["Our DFT code, r²SCAN+rVV10 single point with Bader charges (9 atoms, 5×5×5 k-mesh): 10 s on 4 vCPUs (AMD EPYC)."]}}